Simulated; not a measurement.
{"formula": "Lu2MoO6", "space_group": "C2/c", "property": "spin–orbit splittings at the band edges", "method": {"name": "r²SCAN with spin–orbit coupling", "program": "dft", "known_error": "In our tests on 11 semiconductors with no atom heavier than tellurium, r²SCAN's split-off energies were typically 5% under the measured ones (in Carrier and Wei, arXiv:cond-mat/0403409), while its gaps are usually too narrow, and its spin splittings have had only one test against measurement (Sakano et al., arXiv:1205.3005)."}, "notes": ["The bands, and so the gap, were made self-consistent with spin–orbit coupling, with no atom moved.", "The crystal has an inversion, which with time reversal keeps every level twofold, so no band's spins are split.", "r²SCAN puts lutetium's filled 4f level too high, so it may form the valence top here or mix into it, where a real crystal's doesn't.", "Coordinates of k are in the reciprocal axes of the conventional cell.", "The remaining notes are on the crystal's structure and ground state.", "The gap in r²SCAN is typically 20 to 30% too narrow, by our tests."], "caution": "The crystal's structure or ground state is in some doubt; see the notes after the results.", "structure": {"cell": {"a": 16.21, "b": 10.865, "c": 5.258, "beta": 108.73}, "sites": [["Lu", "4e", 0, 0.1055, 0.25], ["Lu", "4e", 0, 0.638, 0.25], ["Lu", "8f", 0.1663, 0.1164, 0.8761], ["Mo", "8f", 0.1553, 0.3616, 0.4375], ["O", "8f", 0.0706, 0.2338, 0.58], ["O", "8f", 0.0795, 0.4705, 0.487], ["O", "8f", 0.0913, 0.0207, 0.0793], ["O", "8f", 0.1065, 0.2809, 0.1261], ["O", "8f", 0.2281, 0.2961, 0.7456], ["O", "8f", 0.2384, 0.4493, 0.3623]], "relaxed_in": "r²SCAN", "starting_structure": "a calculated one from the Materials Project"}, "values": {"r²SCAN_gap_without_the_coupling_eV": 2.05, "r²SCAN_gap_with_the_coupling_eV": 1.98, "valence_top_at": "Γ", "conduction_bottom_at": "zone-boundary point k = (1, 0, 0)", "valence_spin_splitting_meV": 0, "valence_spin_splitting_coefficient_α_eV_Å": 0, "conduction_spin_splitting_meV": 0, "conduction_spin_splitting_coefficient_α_eV_Å": 0}, "ground_state": {"method": "r²SCAN", "program": "dft", "energy_above_hull_meV_per_atom": 0, "magnetic_order": "none"}, "notes_on_the_results": {"notes": ["Without the coupling, neither edge is a threefold level that lies clear of the other bands, so no split-off energy is given.", "The remaining notes are on the crystal's structure and ground state.", "Learned potentials relaxed some other structures of this formula and put them higher, and DFT didn't calculate them, so one may still be lower."]}, "run_times": {"this_property": ["r²SCAN+SOC single point with band energies (36 atoms, 30 k-points, with a search for the band edges over many further k-points): 46 s on 16 vCPUs (AMD EPYC)."]}}